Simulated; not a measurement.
{"formula": "LaP2", "space_group": "Cc", "property": "Raman spectrum", "method": {"name": "harmonic modes at Γ, from force constants, Born charges and Raman tensors by perturbation theory in r²SCAN, with Placzek's formula for a powder's areas at 532 nm and 300 K, off resonance", "program": "The DFT code, with our own scripts for the modes, their symmetries and their areas", "known_error": "In our tests on 40 insulators, half of 110 measured Raman lines were met within 1.4%, and nine in ten within 7%; the line of largest area was the one that is measured strongest in 8 of 10 crystals (whose spectra we took from memory), and no efficiency was set against a measured one."}, "notes": ["Strongest means of largest area. Widths aren't calculated, and a narrow line may stand taller.", "Only a few kinds of bond are examined in naming a mode's motion, so it may also stretch others.", "Polar modes are given at their transverse frequencies, with only the Raman area that is scattered within about 15 cm⁻¹ of those. Their longitudinal and oblique waves scatter at other frequencies, and are left out of the lines, the total and the shares.", "Stability away from Γ wasn't calculated."], "caution": "Some of these results are doubtful; see the notes after them.", "structure": {"cell": {"a": 12.598, "b": 14.034, "c": 8.881, "beta": 134.65}, "sites": [["La", "4a", 0, 0.0376, 0], ["La", "4a", 0.1036, 0.4572, 0.9107], ["La", "4a", 0.1766, 0.2279, 0.7529], ["La", "4a", 0.3802, 0.1919, 0.5569], ["P", "4a", 0.0639, 0.1332, 0.3556], ["P", "4a", 0.2046, 0.3794, 0.3185], ["P", "4a", 0.294, 0.1289, 0.1459], ["P", "4a", 0.3135, 0.0346, 0.9538], ["P", "4a", 0.3213, 0.3722, 0.6552], ["P", "4a", 0.3954, 0.3691, 0.105], ["P", "4a", 0.4619, 0.2443, 0.3068], ["P", "4a", 0.4652, 0.1152, 0.9607]], "relaxed_in": "r²SCAN", "starting_structure": "a measured one from the Crystallography Open Database"}, "values": {"lines_allowed_by_symmetry": 69, "strongest_line_cm-1": 377, "strongest_line_percent_of_area": 7, "strongest_line_efficiency_1e-9_per_cm_per_sr": 2400, "total_efficiency_1e-9_per_cm_per_sr": 37000, "lines": [{"frequency_cm-1": 70, "symmetry": "A′", "area_percent_of_strongest": 10, "kinetic_energy_and_motion": "La 91%"}, {"frequency_cm-1": 75, "symmetry": "A″", "area_percent_of_strongest": 6, "kinetic_energy_and_motion": "La 90%"}, {"frequency_cm-1": 82, "symmetry": "A″", "area_percent_of_strongest": 21, "kinetic_energy_and_motion": "La 91%"}, {"frequency_cm-1": 82, "symmetry": "A′", "area_percent_of_strongest": 15, "kinetic_energy_and_motion": "La 88%"}, {"frequency_cm-1": 86, "symmetry": "A′", "area_percent_of_strongest": 12, "kinetic_energy_and_motion": "La 94%"}, {"frequency_cm-1": 87, "symmetry": "A″", "area_percent_of_strongest": 4, "kinetic_energy_and_motion": "La 94%"}, {"frequency_cm-1": 88, "symmetry": "A″", "area_percent_of_strongest": 10, "kinetic_energy_and_motion": "La 78%, P 22%"}, {"frequency_cm-1": 93, "symmetry": "A″", "area_percent_of_strongest": 19, "kinetic_energy_and_motion": "La 84%, P 16%"}, {"frequency_cm-1": 94, "symmetry": "A″", "area_percent_of_strongest": 57, "kinetic_energy_and_motion": "La 87%"}, {"frequency_cm-1": 98, "symmetry": "A′", "area_percent_of_strongest": 7, "kinetic_energy_and_motion": "La 92%"}, {"frequency_cm-1": 99, "symmetry": "A′", "area_percent_of_strongest": 21, "kinetic_energy_and_motion": "La 85%"}, {"frequency_cm-1": 101, "symmetry": "A′", "area_percent_of_strongest": 72, "kinetic_energy_and_motion": "La 86%"}, {"frequency_cm-1": 104, "symmetry": "A′", "area_percent_of_strongest": 93, "kinetic_energy_and_motion": "La 96%"}, {"frequency_cm-1": 107, "symmetry": "A′", "area_percent_of_strongest": 6, "kinetic_energy_and_motion": "La 92%"}, {"frequency_cm-1": 110, "symmetry": "A″", "area_percent_of_strongest": 1, "kinetic_energy_and_motion": "La 84%, P 16%"}, {"frequency_cm-1": 116, "symmetry": "A″", "area_percent_of_strongest": 8, "kinetic_energy_and_motion": "La 74%, P 26%"}, {"frequency_cm-1": 117, "symmetry": "A″", "area_percent_of_strongest": 10, "kinetic_energy_and_motion": "La 63%, P 37%"}, {"frequency_cm-1": 126, "symmetry": "A″", "area_percent_of_strongest": 18, "kinetic_energy_and_motion": "La 85%, P 15%"}, {"frequency_cm-1": 130, "symmetry": "A′", "area_percent_of_strongest": 29, "kinetic_energy_and_motion": "La 64%, P 36%"}, {"frequency_cm-1": 133, "symmetry": "A″", "area_percent_of_strongest": 11, "kinetic_energy_and_motion": "P 52%, La 48%"}, {"frequency_cm-1": 137, "symmetry": "A′", "area_percent_of_strongest": 8, "kinetic_energy_and_motion": "La 85%"}, {"frequency_cm-1": 138, "symmetry": "A″", "area_percent_of_strongest": 11, "kinetic_energy_and_motion": "La 86%"}, {"frequency_cm-1": 139, "symmetry": "A′", "area_percent_of_strongest": 21, "kinetic_energy_and_motion": "P 51%, La 49%"}, {"frequency_cm-1": 153, "symmetry": "A″", "area_percent_of_strongest": 4, "kinetic_energy_and_motion": "P 78%, La 22%; shifts P₃ groups"}, {"frequency_cm-1": 158, "symmetry": "A′", "area_percent_of_strongest": 7, "kinetic_energy_and_motion": "P 85%"}, {"frequency_cm-1": 160, "symmetry": "A′", "area_percent_of_strongest": 7, "kinetic_energy_and_motion": "P 84%, La 16%"}, {"frequency_cm-1": 163, "symmetry": "A″", "area_percent_of_strongest": 3, "kinetic_energy_and_motion": "P 87%"}, {"frequency_cm-1": 167, "symmetry": "A′", "area_percent_of_strongest": 9, "kinetic_energy_and_motion": "P 88%"}, {"frequency_cm-1": 171, "symmetry": "A″", "area_percent_of_strongest": 10, "kinetic_energy_and_motion": "P 85%, La 15%"}, {"frequency_cm-1": 172, "symmetry": "A′", "area_percent_of_strongest": 19, "kinetic_energy_and_motion": "P 90%"}, {"frequency_cm-1": 173, "symmetry": "A″", "area_percent_of_strongest": 8, "kinetic_energy_and_motion": "P 84%, La 16%; stretches La–P"}, {"frequency_cm-1": 175, "symmetry": "A′", "area_percent_of_strongest": 10, "kinetic_energy_and_motion": "P 93%; turns P₃ groups"}, {"frequency_cm-1": 180, "symmetry": "A″", "area_percent_of_strongest": 2, "kinetic_energy_and_motion": "P 90%"}, {"frequency_cm-1": 186, "symmetry": "A′", "area_percent_of_strongest": 22, "kinetic_energy_and_motion": "P 91%; stretches La–P"}, {"frequency_cm-1": 186, "symmetry": "A″", "area_percent_of_strongest": 8, "kinetic_energy_and_motion": "P 89%; stretches La–P"}, {"frequency_cm-1": 197, "symmetry": "A′", "area_percent_of_strongest": 10, "kinetic_energy_and_motion": "P 87%; stretches La–P"}, {"frequency_cm-1": 199, "symmetry": "A″", "area_percent_of_strongest": 5, "kinetic_energy_and_motion": "P 85%, La 15%; stretches La–P"}, {"frequency_cm-1": 200, "symmetry": "A″", "area_percent_of_strongest": 5, "kinetic_energy_and_motion": "P 89%; stretches La–P"}, {"frequency_cm-1": 207, "symmetry": "A″", "area_percent_of_strongest": 6, "kinetic_energy_and_motion": "P 89%; stretches La–P"}, {"frequency_cm-1": 209, "symmetry": "A′", "area_percent_of_strongest": 13, "kinetic_energy_and_motion": "P 88%; stretches La–P"}, {"frequency_cm-1": 209, "symmetry": "A′", "area_percent_of_strongest": 21, "kinetic_energy_and_motion": "P 92%; stretches La–P"}, {"frequency_cm-1": 221, "symmetry": "A″", "area_percent_of_strongest": 14, "kinetic_energy_and_motion": "P 93%; stretches La–P"}, {"frequency_cm-1": 221, "symmetry": "A′", "area_percent_of_strongest": 20, "kinetic_energy_and_motion": "P 95%; turns P₃ groups"}, {"frequency_cm-1": 224, "symmetry": "A″", "area_percent_of_strongest": 16, "kinetic_energy_and_motion": "P 91%; stretches La–P"}, {"frequency_cm-1": 228, "symmetry": "A′", "area_percent_of_strongest": 26, "kinetic_energy_and_motion": "P 95%; bends P₅ groups"}, {"frequency_cm-1": 236, "symmetry": "A″", "area_percent_of_strongest": 14, "kinetic_energy_and_motion": "P 92%; stretches La–P"}, {"frequency_cm-1": 239, "symmetry": "A′", "area_percent_of_strongest": 12, "kinetic_energy_and_motion": "P 93%; bends P₅ groups"}, {"frequency_cm-1": 242, "symmetry": "A′", "area_percent_of_strongest": 8, "kinetic_energy_and_motion": "P 98%; stretches La–P"}, {"frequency_cm-1": 248, "symmetry": "A″", "area_percent_of_strongest": 4, "kinetic_energy_and_motion": "P 98%; bends P₅ groups"}, {"frequency_cm-1": 251, "symmetry": "A′", "area_percent_of_strongest": 43, "kinetic_energy_and_motion": "P 95%; bends P₅ groups"}, {"frequency_cm-1": 254, "symmetry": "A″", "area_percent_of_strongest": 8, "kinetic_energy_and_motion": "P 97%; bends P₅ groups"}, {"frequency_cm-1": 261, "symmetry": "A′", "area_percent_of_strongest": 40, "kinetic_energy_and_motion": "P 93%; turns P₃ groups"}, {"frequency_cm-1": 262, "symmetry": "A″", "area_percent_of_strongest": 25, "kinetic_energy_and_motion": "P 93%; turns P₃ groups"}, {"frequency_cm-1": 269, "symmetry": "A′", "area_percent_of_strongest": 26, "kinetic_energy_and_motion": "P 97%; stretches La–P"}, {"frequency_cm-1": 273, "symmetry": "A″", "area_percent_of_strongest": 2, "kinetic_energy_and_motion": "P 97%; bends P₃ groups"}, {"frequency_cm-1": 278, "symmetry": "A′", "area_percent_of_strongest": 9, "kinetic_energy_and_motion": "P 99%; bends P₅ groups"}, {"frequency_cm-1": 285, "symmetry": "A″", "area_percent_of_strongest": 22, "kinetic_energy_and_motion": "P 98%; bends P₅ groups"}, {"frequency_cm-1": 332, "symmetry": "A″", "area_percent_of_strongest": 64, "kinetic_energy_and_motion": "P 99%; stretches P–P"}, {"frequency_cm-1": 338, "symmetry": "A′", "area_percent_of_strongest": 99, "kinetic_energy_and_motion": "P 99%; stretches P–P"}, {"frequency_cm-1": 377, "symmetry": "A′", "area_percent_of_strongest": 100, "kinetic_energy_and_motion": "P 100%; stretches P–P"}, {"frequency_cm-1": 379, "symmetry": "A″", "area_percent_of_strongest": 58, "kinetic_energy_and_motion": "P 100%; stretches P–P"}, {"frequency_cm-1": 404, "symmetry": "A′", "area_percent_of_strongest": 83, "kinetic_energy_and_motion": "P 100%; stretches P–P"}, {"frequency_cm-1": 405, "symmetry": "A″", "area_percent_of_strongest": 24, "kinetic_energy_and_motion": "P 100%; stretches P–P"}, {"frequency_cm-1": 415, "symmetry": "A′", "area_percent_of_strongest": 8, "kinetic_energy_and_motion": "P 100%; stretches P–P"}, {"frequency_cm-1": 415, "symmetry": "A″", "area_percent_of_strongest": 17, "kinetic_energy_and_motion": "P 100%; stretches P–P"}, {"frequency_cm-1": 424, "symmetry": "A′", "area_percent_of_strongest": 59, "kinetic_energy_and_motion": "P 100%; stretches P–P"}, {"frequency_cm-1": 426, "symmetry": "A″", "area_percent_of_strongest": 8, "kinetic_energy_and_motion": "P 100%; stretches P–P"}, {"frequency_cm-1": 440, "symmetry": "A′", "area_percent_of_strongest": 34, "kinetic_energy_and_motion": "P 100%; stretches P–P"}, {"frequency_cm-1": 441, "symmetry": "A″", "area_percent_of_strongest": 49, "kinetic_energy_and_motion": "P 100%; stretches P–P"}], "optical_modes_by_where_symmetry_allows_them": {"Raman and infrared": "34A′ + 35A″"}, "mean_electronic_permittivity": 13.54}, "ground_state": {"method": "r²SCAN", "program": "dft", "energy_above_hull_meV_per_atom": 0, "magnetic_order": "none"}, "notes_on_the_results": {"notes": ["The line at 338 cm⁻¹ is 99% as strong as the strongest, so a small error could make them change places.", "In the vibration at 377 cm⁻¹, with the largest move of an atom taken as 0.1 Å, the first-order changes of length include −0.01 to +0.16 Å for P–P (2.18 to 2.30 Å long, and changing most at 2.21) and −0.10 to +0.05 Å for La–P (2.94 to 3.51 Å long, and changing most at 3.21).", "For the three strongest lines, the sites with at least 15% of the kinetic energy are: P3 (57%) and P7 (32%) in the A′ line at 377 cm⁻¹; P3 (58%) and P4 (39%) in the A′ line at 338 cm⁻¹; La1 (45%) and La4 (24%) in the A′ line at 104 cm⁻¹. An element's sites are numbered in the structure's order.", "With a least direct gap of only 1.00 eV in r²SCAN, the Raman strengths are rough, and in our test a gap of 1.2 eV gave ZnO the wrong strongest line. They grow fast as a gap narrows, so any error in the gap shows in them, and a laser of 2.33 eV that is near the real gap, or above it, gives other strengths, by resonance.", "The remaining notes are on the crystal's structure and ground state.", "At its size, the gap in r²SCAN is typically 20 to 40% too narrow, by our tests, and can be under half the real one."]}, "run_times": {"this_property": ["r²SCAN DFPT Γ-point phonons, permittivity and Born charges with their ground state (24 atoms, 48 k-points, further k-points of its own for the field's response): 2.6 min on 16 vCPUs (AMD EPYC).", "r²SCAN DFPT Raman tensors and χ⁽²⁾ with their ground state (24 atoms, 3×3×3 k-mesh, 4×4×4 k-mesh for the density and further k-points of its own for the field's response): 15 min on 16 vCPUs (AMD EPYC).", "Together these used 4.7 vCPU-hours."]}}